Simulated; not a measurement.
{"formula": "PrCr2Si2C", "space_group": "P4/mmm", "property": "altermagnetism and spin splitting", "method": {"name": "r²SCAN", "program": "our DFT code", "known_error": "Its classing of a given order agreed with a second analysis for all 137 antiferromagnets in our tests, so it is as sure as the calculated order and structure."}, "notes": ["The class leaves out the moments of the 4f electrons that are held in the core, and so holds only while those have no order of their own.", "The remaining notes are on the crystal's structure and ground state.", "Pr is calculated as trivalent, with its 4f electrons held in the core, so their moment and levels are left out. Its PAW file is pslibrary's, regenerated with an added f projector that was set by agreement with VASP.", "r²SCAN puts the magnetic metals Cr, Fe and Co too low in energy beside many of their compounds, so one that has been made can seem unstable, most of all where that element is among its competing phases.", "r²SCAN can give a metal moments that are too large, or that the real one lacks, and can choose the wrong order."], "values": {"is_altermagnet_without_4f_moments": false, "largest_spin_moment_within_a_sphere_without_4f_moments_μB": 1.5, "best_other_order_less_best_altermagnet_meV_per_magnetic_atom": -178}, "structure": {"cell": {"a": 3.997, "c": 5.521}, "sites": [["Pr", "1a", 0, 0, 0], ["Cr", "2e", 0, 0.5, 0.5], ["Si", "2h", 0.5, 0.5, 0.2259], ["C", "1b", 0, 0, 0.5]], "relaxed_in": "r²SCAN", "starting_structure": "a calculated one from the Materials Project"}, "ground_state": {"method": "r²SCAN", "program": "our DFT code", "energy_above_hull_meV_per_atom": 34, "magnetic_order_without_4f_moments": "antiferromagnetic"}, "notes_on_the_results": {"notes": ["In the calculated order, spins are parallel out to 4.00 Å, and opposed in all of the Cr–Cr pairs at 5.52 Å and in none at 5.65 Å. The real crystal's pattern can be another.", "It isn't an altermagnet, since a translation takes one spin's atoms to the other's, which makes the two spins' bands the same at every k-point. Of the orders that were searched, the best altermagnet lies 178 meV per Cr higher. That compares the best order of each sort on the structure and k-points of the search's rougher runs, and so leaves out what each gains by relaxing."]}}